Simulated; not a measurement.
{"formula": "ZnGaF5", "space_group": "Immm", "property": "band gap", "method": {"name": "HSE06, without phonons or spin–orbit coupling, but for the values that name the coupling", "program": "dft"}, "notes": ["Coordinates of k are in the reciprocal axes of the conventional cell."], "structure": {"cell": {"a": 3.691, "b": 6.256, "c": 7.526}, "sites": [["Zn", "2a", 0, 0, 0], ["Ga", "2c", 0.5, 0.5, 0], ["F", "2d", 0.5, 0, 0.5], ["F", "4h", 0, 0.3013, 0.5], ["F", "4i", 0, 0, 0.2497]], "relaxed_in": "r²SCAN", "starting_structure": "a calculated one from the Alexandria database"}, "values": {"band_gap_eV": 6.56, "gap_type": "indirect", "valence_top_at": "zone-boundary point k = (0.5, 0.5, 0)", "conduction_bottom_at": "Γ", "least_direct_gap_eV": 6.9, "least_direct_gap_at": "Γ", "band_gap_with_spin_orbit_eV": 6.55}, "ground_state": {"method": "r²SCAN", "program": "dft", "energy_above_hull_meV_per_atom": 60, "band_gap_eV": 4.86, "magnetic_order": "none"}, "notes_on_the_results": {"notes": ["The gap with spin–orbit coupling is HSE06's, less the 0.01 eV that the coupling takes from the gap in r²SCAN on this structure."], "on_the_method": {"known_error": "In our tests on 19 halides to which it gave over 6 eV, HSE06 was 2 eV narrower than the measured gap on average."}}, "run_times": {"this_property": ["HSE06 single point with band energies (7 atoms, 75 k-points, bands at 3 k-points): 7 s on 16 vCPUs (AMD EPYC).", "r²SCAN+SOC single point with band energies (7 atoms, 96 k-points, with a search for the band edges over many further k-points): 5 s on 16 vCPUs (AMD EPYC).", "Together these used 3.2 vCPU-minutes.", "Of these, the runs added for a study of the band edges with spin–orbit coupling (methods run: r²SCAN+SOC) used 80 vCPU-seconds.", "A calculation may also rest on runs that weren't added for it."]}}